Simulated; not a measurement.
{"series": "The intrinsic stacking fault on (1 1 1) in zinc-blende InP, by normal strain", "what_changes": "the normal strain", "about": "These values are gathered from the members' own records, and the series may have further members that aren't given here. A pair of members is compared in the methods that have both. The methods disagree on it if two put it in opposite orders, each by more than any stated margin, and it's otherwise too close to tell if one is within that margin. Signs are counted likewise. A percentage is null where the mean size is within the margin. Agreement between methods doesn't show that they're right.", "quantities": [{"quantity": "the fault's energy, in mJ/m²", "methods_and_checks": [{"for": ["−3% of normal strain", "+3% of normal strain"], "about": "r²SCAN relaxed a member in the DFT code, with plane waves and PAW, and any other functional is a single point on that structure, scaled to its own volume but for HSE06 and TASK. The strain lies along the normal, with the plane's lattice held. Every functional's energy is at r²SCAN's constant normal stress, and counts the work done against that, which is most of the strain's effect, so their agreement on it says little. Against measured intrinsic, I2 and single Shockley faults in 20 semiconductors, the median error was 10% (6 mJ/m²) in r²SCAN, 11% in HSE06, 18% in PBEsol and 29% in LDA. r²SCAN missed by a factor of 1.7 to 4.6 in ZnO, where it was low, and in GaN, InN, BeO, ZnS and ZnSe, where it was high. Other stackings' energies weren't checked. The effect of strain or of carriers hasn't been checked against measurements."}, {"for": ["none"], "about": "r²SCAN relaxed a member in the DFT code, with plane waves and PAW, and any other functional is a single point on that structure, scaled to its own volume but for HSE06 and TASK. Against measured intrinsic, I2 and single Shockley faults in 20 semiconductors, the median error was 10% (6 mJ/m²) in r²SCAN, 11% in HSE06, 18% in PBEsol and 29% in LDA. r²SCAN missed by a factor of 1.7 to 4.6 in ZnO, where it was low, and in GaN, InN, BeO, ZnS and ZnSe, where it was high. Other stackings' energies weren't checked."}], "members": [{"member": "−3% of normal strain", "r2SCAN": 28.8, "HSE06": 23.9, "PBEsol": 27.3, "LDA": 31.3}, {"member": "none", "r2SCAN": 20.2, "HSE06": 17.3, "PBEsol": 19.9, "LDA": 23.1}, {"member": "+3% of normal strain", "r2SCAN": 14.9, "HSE06": 13.2, "PBEsol": 15.8, "LDA": 18.3}], "agreement": {"margin": 2.0, "all methods": {"on_each_member's_sign": {"agree": 3, "disagree": 0}, "on_each_pair's_order": {"agree": 3, "disagree": 0}}, "HSE06 against r2SCAN": {"on_each_member's_sign": {"agree": 3, "disagree": 0}, "on_each_pair's_order": {"agree": 3, "disagree": 0}, "mean_difference": -3.17, "mean_absolute_difference_as_percent_of_the_mean_size": 14.9, "mean_absolute_difference_in_changes_between_members_as_percent_of_their_mean_size": 23.0}, "PBEsol against r2SCAN": {"on_each_member's_sign": {"agree": 3, "disagree": 0}, "on_each_pair's_order": {"agree": 3, "disagree": 0}, "mean_difference": -0.3, "mean_absolute_difference_as_percent_of_the_mean_size": 4.2, "mean_absolute_difference_in_changes_between_members_as_percent_of_their_mean_size": 17.3}, "LDA against r2SCAN": {"on_each_member's_sign": {"agree": 3, "disagree": 0}, "on_each_pair's_order": {"agree": 3, "disagree": 0}, "mean_difference": 2.93, "mean_absolute_difference_as_percent_of_the_mean_size": 13.8, "mean_absolute_difference_in_changes_between_members_as_percent_of_their_mean_size": 6.5}}}, {"quantity": "the narrowing of the gap in the repeated cell, in eV", "methods_and_checks": [{"for": ["−3% of normal strain", "+3% of normal strain"], "about": "Repeating the fault confines an edge that it doesn't bind, which lessens a narrowing or makes it negative. A lone fault has no such part. r²SCAN relaxed a member in the DFT code, with plane waves and PAW, and any other functional is a single point on that structure, scaled to its own volume but for HSE06 and TASK. Against 12 measured falls of an exciton's energy at stacking faults, HSE06's narrowing had a median error of 23% (0.03 eV). It was within 15% for six of seven faults in 4H-SiC and 78% too large for the (4,1) fault, and 31 to 52% too small in GaN, ZnO and GaAs. Other boundaries' levels weren't checked. Cells half as long again moved five narrowings by 0.02 eV (14%) on average, and more than doubled 3C-SiC's, which is polar. The effect of strain or of carriers hasn't been checked against measurements."}, {"for": ["none"], "about": "Repeating the fault confines an edge that it doesn't bind, which lessens a narrowing or makes it negative. A lone fault has no such part. r²SCAN relaxed a member in the DFT code, with plane waves and PAW, and any other functional is a single point on that structure, scaled to its own volume but for HSE06 and TASK. Against 12 measured falls of an exciton's energy at stacking faults, HSE06's narrowing had a median error of 23% (0.03 eV). It was within 15% for six of seven faults in 4H-SiC and 78% too large for the (4,1) fault, and 31 to 52% too small in GaN, ZnO and GaAs. Other boundaries' levels weren't checked. Cells half as long again moved five narrowings by 0.02 eV (14%) on average, and more than doubled 3C-SiC's, which is polar."}], "members": [{"member": "−3% of normal strain", "HSE06": -0.026, "r2SCAN": -0.025, "TASK": -0.022}, {"member": "none", "HSE06": -0.004, "r2SCAN": -0.004, "TASK": -0.006}, {"member": "+3% of normal strain", "HSE06": -0.002, "r2SCAN": -0.003, "TASK": -0.004}], "agreement": {"margin": 0.01, "all methods": {"on_each_member's_sign": {"agree": 1, "disagree": 0, "too_close_to_tell": 2}, "on_each_pair's_order": {"agree": 2, "disagree": 0, "too_close_to_tell": 1}}, "r2SCAN against HSE06": {"on_each_member's_sign": {"agree": 1, "disagree": 0, "too_close_to_tell": 2}, "on_each_pair's_order": {"agree": 2, "disagree": 0, "too_close_to_tell": 1}, "mean_difference": 0.0, "mean_absolute_difference_as_percent_of_the_mean_size": 6.2, "mean_absolute_difference_in_changes_between_members_as_percent_of_their_mean_size": 8.3}, "TASK against HSE06": {"on_each_member's_sign": {"agree": 1, "disagree": 0, "too_close_to_tell": 2}, "on_each_pair's_order": {"agree": 2, "disagree": 0, "too_close_to_tell": 1}, "mean_difference": 0.0, "mean_absolute_difference_as_percent_of_the_mean_size": 25.0, "mean_absolute_difference_in_changes_between_members_as_percent_of_their_mean_size": 25.0}}}]}